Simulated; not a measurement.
{"formula": "Zr6FeAg2", "space_group": "P-62m", "property": "magnetic moments under pressure", "method": {"name": "r²SCAN, from cells of slightly less and more volume with the shape and atoms relaxed, at 0 K", "program": "dft", "known_error": "In our tests of r²SCAN on three strongly magnetic metals, the net moment's fall with pressure was within 12% of the measured one in two of them, but three times too small in YFe₂, and in 29 crystals whose d ln m/d ln V was 1 or more, another meta-GGA found no magnetic order in half, and typically differed by a factor of two in the rest."}, "notes": ["The remaining notes are on the crystal's structure and ground state.", "r²SCAN puts the magnetic metals Cr, Fe and Co too low in energy beside many of their compounds, so one that has been made can seem unstable, most of all where that element is among its competing phases.", "r²SCAN can give a metal moments that are too large, or that the real one lacks, and can choose the wrong order."], "caution": "The crystal's structure or ground state is in some doubt; see the notes after the results.", "structure": {"cell": {"a": 8.084, "c": 3.244}, "sites": [["Zr", "3f", 0.39, 0, 0], ["Zr", "3g", 0.7579, 0, 0.5], ["Fe", "1a", 0, 0, 0], ["Ag", "2d", "1/3", "2/3", 0.5]], "relaxed_in": "r²SCAN", "starting_structure": "a calculated one from the Alexandria database"}, "values": {"log_moment_slope_with_log_volume": 5.84, "hydrostatic_bulk_modulus_GPa": 102}, "ground_state": {"method": "r²SCAN", "program": "dft", "energy_above_hull_meV_per_atom": 101, "magnetic_order": "antiferromagnetic", "kind_of_order_is_decided_in_this_method": false}, "notes_on_the_results": {"notes": ["With 2% less and more volume (steps of 0.02 in ln V), and the shape and atoms relaxed, in the same magnetic order, the pressure changes by +2.13 and −1.96 GPa, which is a bulk modulus of 102 GPa. Each 1% of volume changes a by 0.32% and c by 0.36%.", "The integral of the spin density's size, which is 0.20 μB per atom, changes by −11.46% when squeezed and by +11.90% when stretched, so d ln m/d ln V is 5.84.", "The remaining notes are on the crystal's structure and ground state.", "The magnetic order is undecided, since the lowest states are too close to rank with confidence.", "In its magnetic order, a distortion shifts atoms by up to 0.01 Å, which is averaged out in the structure that is given."]}, "run_times": {"this_property": ["r²SCAN relaxation in a fixed cell, 8 runs (18 atoms, 234 k-points, spin-polarised): from 84 s (2 steps) to 8.9 min (4 steps) on 16 vCPUs, summing to 38 min."]}}